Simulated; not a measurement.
{"formula": "Y2TiRh4Ge3", "space_group": "P-4m2", "property": "plasma frequency and Fermi velocity", "method": {"name": "r²SCAN", "program": "The DFT code and BoltzTraP2 26.3.1", "known_error": "In our tests on 28 metals, its plasma frequencies missed the measured ones by 13% in the median and were mostly too high, most of all in the magnets Fe and FeSn, at 1.7 and 2.6 times the measured."}, "notes": ["BoltzTraP2 interpolated the bands from 288 irreducible k-points. The sums over the Fermi surface are at 300 K, without spin–orbit coupling. The plasma frequency is Drude's, unscreened. All electrons are taken to have one mean free path λ, which isn't calculated. Correlations that make electrons heavier are left out."], "structure": {"cell": {"a": 4.068, "c": 10.657}, "sites": [["Y", "2g", 0, 0.5, 0.2603], ["Ti", "1a", 0, 0, 0], ["Rh", "1c", 0.5, 0.5, 0.5], ["Rh", "1d", 0, 0, 0.5], ["Rh", "2g", 0, 0.5, 0.8581], ["Ge", "1b", 0.5, 0.5, 0], ["Ge", "2g", 0, 0.5, 0.6287]], "relaxed_in": "r²SCAN", "starting_structure": "a calculated one from the Alexandria database"}, "values": {"plasma_frequency_eV": 2.92, "rms_fermi_velocity_1e5_m_per_s": 3.39, "resistivity_times_mean_free_path_1e-16_ohm_m2": 20.6, "lowest_plasma_frequency_eV": 2.04, "highest_plasma_frequency_eV": 3.27, "resistivity_times_mean_free_path_along_best_axis_1e-16_ohm_m2": 16.5, "resistivity_times_mean_free_path_along_worst_axis_1e-16_ohm_m2": 40.6}, "ground_state": {"method": "r²SCAN", "program": "dft", "energy_above_hull_meV_per_atom": 21, "magnetic_order": "none"}, "notes_on_the_results": {"notes": ["The plasma frequency is 3.27 eV in the ab plane and 2.04 along c, with a root mean square of 2.92. On their own k-mesh, these sums have 0.50 states per eV and atom at the Fermi level.", "The resistivity times λ is 16.5 × 10⁻¹⁶ Ω m² in the ab plane and 40.6 along c, with a harmonic mean of 20.6."]}, "run_times": {"this_property": ["r²SCAN single point with band energies (10 atoms, 256 k-points, bands at 50 k-points): 27 s on 4 vCPUs (AMD EPYC).", "r²SCAN single point with band energies, 4 runs (10 atoms, 256 k-points): from 13 s (bands at 126 k-points) to 24 s (bands at 320 k-points) on 16 vCPUs (AMD EPYC), summing to 73 s.", "BoltzTraP2, band interpolation and Boltzmann transport, 3 runs (10 atoms, 8 bands): from 3 s (50 irreducible k-points) to 3 s (288 irreducible k-points) on 4 vCPUs (Intel Xeon), summing to 9 s.", "Together these used 22 vCPU-minutes."]}}